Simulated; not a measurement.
{"material": "amorphous SiO₂/largely crystalline HfO₂ with an oxide layer of 75% Ba and 25% Rb", "family": "dipole layers between amorphous silica and largely crystalline hafnia", "design": {"dopant": "Ba", "codopant": "Rb", "share": 25}, "added_cations_1e14_per_cm2": {"Ba": 5.44, "Rb": 1.81}, "method": "Learned potentials made this structure. NEP89 quenched the two films, and PET-MAD relaxed them, and then, with every mass set to 25 u, melted the middle of the stack at 5000 K, held it at 3200 K for 4.5 ps, cooled it to 1400 K in 9 ps and then to 100 K, and relaxed it. r²SCAN at 500 eV (PAW, Γ point, dipole correction) then relaxed it for up to 12 steps, towards 0.12 eV/Å. Atoms tagged 0 stayed where the potentials put them, and those tagged 2 moved as one body. The undoped stacks' and crystalline oxides' values were calculated beforehand in the DFT code, with the same PAW files. A threshold shift is the vacuum step of a blank, which is the same stack with a layer of HfO₂, less this stack's.", "check_against_measurements": "This method missed its check: for six elements, differences between mean shifts were 0.32 V off, where 0.25 was allowed and predicting no change gives 0.44. That supports a large change's direction, and not its size. The other quantities are unchecked. No measured shift was compared for Ba. No measured shift was compared for Rb.", "limits": "There is no silicon channel, gate metal or fixed charge, and the layer was put at the interface by hand. The potentials have no explicit long-range electrostatics. PET-MAD's energies favour large dipoles more than r²SCAN's do, so it probably exaggerates differences between layers. The slab's free faces can set its gap. The melt's height is fixed by an assumed volume for each oxide, which the added thickness mostly repeats.", "note": "This is one small glass. Its step scatters from glass to glass by 0.6 to 1.2 V, depending on the layer, so only the mean of many is a prediction. A state's shares are as the DFT code divides it among the atoms, and another division would give other shares.", "zero_of_the_shifts": "The blank only adds HfO₂ to HfO₂, which should shift nothing, yet its vacuum step lies 0.26 ± 0.05 V from that of the stack with no layer, for an unknown cause. So the zero of these shifts is unsure by about that much, and those from the blank were mostly more negative than the measured ones.", "threshold_shift_of_all_cells_V": {"mean": -1.419, "standard_error": 0.091, "cells": 123, "mean_from_the_stack_with_no_layer": -1.155}, "r2SCAN": {"vacuum_step_hafnia_less_silica_eV": 0.011, "slab_gap_eV": 3.849, "highest_filled_state_shares": {"O": 0.92, "Si": 0.01, "Hf": 0.05, "Ba": 0.02, "Rb": 0.0}, "lowest_empty_state_shares": {"O": 0.68, "Si": 0.27, "Hf": 0.0, "Ba": 0.04, "Rb": 0.01}, "threshold_shift_V": -1.713, "largest_force_left_eV_per_angstrom": 0.198, "dopants": {"Ba": {"effective_coordination_number": 5.07, "oxygen_bond_angstrom": 2.678, "share_of_its_oxygens_on_Si": 0.4, "share_of_its_oxygens_on_Hf": 0.72}, "Rb": {"effective_coordination_number": 5.99, "oxygen_bond_angstrom": 2.807, "share_of_its_oxygens_on_Si": 0.75, "share_of_its_oxygens_on_Hf": 0.58}}, "Si_O_Si_bridges": 41, "oxygens_on_one_Si": 13, "O_O_bonds": 0}, "structure_from_the_learned_potentials": {"cell_angstrom": [10.5, 10.5, 30.0], "elements": "O O O O O Si Si Si Si O Si Si O O O O O O O O Si Si O O Si Si O O O O Si O O Si Si O O Si O O Si Si Si Si O Si O O O O O O Si Si O O O Si O O O O O Si O O O O O Si O O Hf O Hf Hf Hf Hf O O O O O O O O O O O Hf O O O O O O O O O O O O O O Hf Hf Hf O O O O O Hf Hf Hf O O O O O Hf Hf Hf Hf Hf Hf O Hf O Hf Hf O O O O O Hf Hf O O Hf O O O O O Ba Ba Ba O O O Rb Ba Rb O Ba Ba O", "tags": "011010011110010011100101011000111100001111111011100001110000000000111001221111211121211221222121121212211212212121211212122122221122111121222112111111111111111", "positions_angstrom": [[1.5, 6.109, 8.794], [2.404, 1.014, 12.891], [8.284, 8.651, 10.731], [9.453, 1.032, 5.468], [10.101, 4.786, 12.426], [4.208, 8.184, 6.473], [9.647, 2.476, 6.262], [0.629, 3.775, 13.215], [9.728, 9.444, 10.704], [3.956, 9.573, 11.056], [6.883, 4.604, 9.61], [3.072, 6.487, 8.661], [7.533, 4.379, 8.164], [10.388, 2.543, 13.862], [8.498, 3.562, 5.849], [2.8, 2.696, 7.787], [2.299, 1.573, 10.139], [0.006, 8.932, 15.401], [5.959, 7.62, 11.65], [9.347, 2.106, 7.826], [7.524, 4.675, 6.577], [9.09, 5.456, 11.385], [7.769, 8.031, 7.906], [4.178, 2.544, 11.717], [6.704, 9.218, 7.936], [0.188, 7.031, 9.148], [8.279, 6.559, 12.249], [3.265, 4.152, 5.702], [8.193, 6.123, 6.193], [9.105, 8.671, 5.666], [2.607, 2.055, 11.714], [3.184, 4.632, 16.262], [9.339, 0.356, 9.927], [5.741, 2.4, 11.266], [9.963, 10.041, 5.979], [0.976, 9.902, 5.46], [5.645, 8.907, 6.751], [2.952, 1.328, 8.651], [6.068, 0.816, 10.84], [1.769, 3.424, 12.094], [7.541, 8.011, 12.045], [5.394, 7.335, 10.188], [9.247, 9.088, 16.55], [2.037, 5.575, 15.632], [9.826, 6.104, 10.116], [2.338, 2.895, 6.23], [1.29, 4.691, 14.451], [3.84, 6.866, 10.08], [6.268, 6.135, 9.55], [3.351, 7.867, 7.826], [0.69, 3.065, 6.098], [9.98, 10.101, 7.601], [4.397, 5.188, 6.341], [4.961, 10.34, 10.161], [5.777, 8.929, 9.364], [7.487, 8.892, 13.319], [5.934, 4.643, 6.138], [2.359, 10.478, 6.075], [3.961, 5.355, 7.909], [3.424, 9.337, 5.653], [2.252, 0.192, 7.707], [2.692, 1.472, 5.48], [4.458, 0.77, 8.915], [8.807, 7.499, 6.799], [10.143, 7.243, 7.663], [4.354, 6.725, 5.726], [0.334, 8.472, 9.9], [8.025, 4.452, 10.735], [5.846, 3.425, 9.977], [9.003, 0.622, 8.383], [7.481, 0.161, 7.953], [10.286, 9.778, 12.13], [3.929, 4.978, 24.112], [5.079, 3.227, 24.536], [7.795, 8.383, 20.334], [7.66, 3.098, 16.967], [2.369, 4.91, 20.33], [7.747, 1.611, 20.35], [10.329, 3.236, 24.54], [1.668, 10.338, 20.828], [6.746, 8.304, 18.676], [3.609, 5.999, 19.227], [2.637, 3.234, 24.487], [7.915, 5.05, 16.453], [5.4, 4.978, 22.723], [6.54, 3.185, 20.948], [6.682, 6.775, 20.972], [5.399, 8.48, 22.72], [10.326, 10.236, 24.535], [4.562, 4.77, 17.862], [7.884, 10.234, 24.486], [7.926, 8.484, 22.529], [5.4, 1.481, 22.718], [9.726, 2.846, 17.34], [2.635, 10.231, 24.483], [7.272, 1.723, 18.466], [1.442, 8.446, 18.344], [2.679, 1.486, 22.528], [1.382, 3.127, 20.896], [2.677, 8.485, 22.523], [9.744, 8.578, 19.893], [5.076, 10.23, 24.533], [5.074, 6.728, 24.535], [8.909, 3.494, 20.119], [7.266, 6.526, 17.633], [1.265, 10.236, 23.01], [2.902, 1.556, 20.216], [7.928, 4.982, 22.531], [10.325, 6.733, 24.536], [4.207, 0.357, 19.518], [7.883, 6.737, 24.486], [2.906, 9.77, 15.873], [6.518, 3.23, 23.011], [0.384, 10.137, 19.286], [1.268, 3.237, 23.012], [9.972, 10.256, 17.433], [8.727, 6.253, 19.39], [7.929, 1.486, 22.53], [7.0, 10.214, 20.808], [7.886, 3.234, 24.488], [7.537, 4.92, 20.454], [3.927, 8.479, 24.109], [9.178, 8.483, 24.114], [0.032, 2.911, 19.125], [6.514, 6.73, 23.011], [9.181, 4.983, 24.115], [2.633, 6.735, 24.479], [3.932, 1.48, 24.111], [6.47, 4.994, 18.781], [0.168, 6.797, 18.864], [6.516, 10.232, 23.01], [0.149, 8.485, 22.724], [0.813, 4.818, 18.975], [3.573, 3.404, 19.444], [1.279, 6.665, 20.716], [7.308, 2.086, 15.393], [9.181, 1.485, 24.115], [1.702, 8.349, 16.3], [0.151, 1.489, 22.724], [2.678, 4.98, 22.526], [1.263, 6.734, 23.008], [9.252, 7.61, 17.312], [1.491, 1.434, 18.686], [0.149, 4.984, 22.722], [9.656, 1.078, 19.958], [5.528, 3.262, 16.967], [5.763, 0.064, 17.399], [3.777, 8.4, 20.187], [2.12, 9.1, 12.693], [6.644, 2.714, 12.518], [2.558, 6.995, 14.95], [7.775, 9.373, 16.054], [5.27, 8.107, 14.697], [5.147, 3.289, 14.492], [9.4, 6.378, 14.703], [1.072, 6.271, 16.777], [8.35, 0.854, 13.394], [1.028, 1.415, 15.846], [5.423, 6.383, 16.889]]}, "structure_after_r2SCAN": {"cell_angstrom": [10.5, 10.5, 30.0], "elements": "O O O O O Si Si Si Si O Si Si O O O O O O O O Si Si O O Si Si O O O O Si O O Si Si O O Si O O Si Si Si Si O Si O O O O O O Si Si O O O Si O O O O O Si O O O O O Si O O Hf O Hf Hf Hf Hf O O O O O O O O O O O Hf O O O O O O O O O O O O O O Hf Hf Hf O O O O O Hf Hf Hf O O O O O Hf Hf Hf Hf Hf Hf O Hf O Hf Hf O O O O O Hf Hf O O Hf O O O O O Ba Ba Ba O O O Rb Ba Rb O Ba Ba O", "tags": "011010011110010011100101011000111100001111111011100001110000000000111001221111211121211221222121121212211212212121211212122122221122111121222112111111111111111", "positions_angstrom": [[1.5, 6.109, 8.794], [2.346, 1.074, 12.855], [8.298, 8.626, 10.761], [9.453, 1.032, 5.468], [10.237, 4.897, 12.384], [4.208, 8.184, 6.473], [9.647, 2.476, 6.262], [0.831, 3.96, 13.2], [9.726, 9.446, 10.704], [3.982, 9.556, 11.041], [6.934, 4.577, 9.64], [3.072, 6.487, 8.661], [7.533, 4.379, 8.164], [10.635, 2.741, 13.902], [8.498, 3.562, 5.849], [2.8, 2.696, 7.787], [2.285, 1.595, 10.121], [0.291, 9.142, 15.05], [5.976, 7.66, 11.682], [9.347, 2.106, 7.826], [7.524, 4.675, 6.577], [9.144, 5.445, 11.366], [7.769, 8.031, 7.906], [4.224, 2.464, 11.643], [6.704, 9.218, 7.936], [0.201, 7.055, 9.143], [8.219, 6.462, 12.23], [3.265, 4.152, 5.702], [8.193, 6.123, 6.193], [9.105, 8.671, 5.666], [2.639, 2.104, 11.692], [3.417, 4.93, 16.204], [9.327, 0.352, 9.923], [5.795, 2.352, 11.307], [9.963, 10.041, 5.979], [0.976, 9.902, 5.46], [5.645, 8.907, 6.751], [2.952, 1.328, 8.651], [6.126, 0.782, 10.821], [1.909, 3.543, 12.04], [7.576, 7.978, 12.083], [5.418, 7.338, 10.219], [9.645, 9.436, 16.268], [2.269, 5.863, 15.558], [9.809, 6.156, 10.098], [2.338, 2.895, 6.23], [1.522, 4.972, 14.351], [3.871, 6.856, 10.067], [6.314, 6.114, 9.636], [3.351, 7.867, 7.826], [0.69, 3.065, 6.098], [9.98, 10.101, 7.601], [4.397, 5.188, 6.341], [4.979, 10.349, 10.164], [5.795, 8.917, 9.358], [7.639, 8.768, 13.42], [5.934, 4.643, 6.138], [2.359, 10.478, 6.075], [3.961, 5.355, 7.909], [3.424, 9.337, 5.653], [2.252, 0.192, 7.707], [2.692, 1.472, 5.48], [4.458, 0.77, 8.915], [8.807, 7.499, 6.799], [10.143, 7.243, 7.663], [4.354, 6.725, 5.726], [0.334, 8.5, 9.873], [8.135, 4.391, 10.708], [5.926, 3.389, 10.014], [9.003, 0.622, 8.383], [7.481, 0.161, 7.953], [10.295, 9.778, 12.117], [4.355, 5.188, 23.957], [5.505, 3.437, 24.381], [8.157, 8.618, 20.15], [8.136, 3.4, 16.911], [2.811, 5.127, 20.193], [8.158, 1.827, 20.211], [10.755, 3.446, 24.385], [2.1, 10.541, 20.674], [7.089, 8.511, 18.496], [4.102, 6.194, 19.15], [3.063, 3.444, 24.332], [8.231, 5.31, 16.172], [5.825, 5.188, 22.568], [6.949, 3.412, 20.785], [7.122, 6.975, 20.798], [5.824, 8.69, 22.565], [10.751, 10.446, 24.38], [4.917, 4.93, 17.703], [8.309, 10.444, 24.331], [8.351, 8.694, 22.374], [5.826, 1.691, 22.562], [10.151, 3.112, 17.246], [3.06, 10.441, 24.328], [7.652, 1.987, 18.342], [1.892, 8.598, 18.314], [3.104, 1.696, 22.373], [1.825, 3.334, 20.752], [3.102, 8.695, 22.368], [10.102, 8.795, 19.688], [5.502, 10.44, 24.378], [5.5, 6.938, 24.38], [9.354, 3.687, 20.05], [7.629, 6.755, 17.456], [1.69, 10.446, 22.855], [3.314, 1.774, 20.085], [8.353, 5.192, 22.376], [10.751, 6.943, 24.381], [4.619, 0.606, 19.341], [8.308, 6.947, 24.331], [3.191, 10.016, 15.826], [6.943, 3.44, 22.856], [0.826, 10.32, 19.157], [1.693, 3.447, 22.857], [10.785, 10.301, 17.139], [9.134, 6.424, 19.124], [8.355, 1.696, 22.374], [7.395, 10.433, 20.651], [8.312, 3.444, 24.332], [7.957, 5.122, 20.281], [4.352, 8.689, 23.954], [9.603, 8.693, 23.959], [0.464, 3.114, 19.024], [6.939, 6.94, 22.856], [9.606, 5.193, 23.96], [3.058, 6.945, 24.324], [4.358, 1.69, 23.956], [6.905, 5.143, 18.569], [0.591, 6.973, 18.756], [6.941, 10.442, 22.855], [0.574, 8.695, 22.569], [1.262, 5.012, 18.842], [3.96, 3.603, 19.246], [1.674, 6.851, 20.568], [7.816, 2.558, 15.27], [9.606, 1.695, 23.96], [1.892, 8.706, 16.26], [0.576, 1.699, 22.569], [3.104, 5.19, 22.371], [1.688, 6.944, 22.852], [9.442, 7.971, 17.001], [1.906, 1.64, 18.564], [0.574, 5.194, 22.567], [10.036, 1.241, 19.724], [5.863, 3.458, 16.765], [6.031, 0.562, 17.167], [4.227, 8.628, 20.016], [2.117, 9.147, 12.7], [6.706, 2.684, 12.544], [2.751, 7.294, 14.89], [8.304, 10.166, 15.885], [5.294, 8.452, 14.691], [6.263, 4.388, 14.391], [9.729, 6.716, 14.495], [1.28, 6.548, 16.698], [8.61, 0.926, 13.507], [1.668, 1.827, 15.719], [5.804, 6.523, 16.66]]}, "run_times": ["melt and quench of 2 cells with the learned potential PET-MAD, 64 runs (159 atoms): 1,761 to 6,635 s each on 4 vCPUs (AMD EPYC, Intel Xeon).", "r²SCAN relaxation, 123 runs (159 atoms): 126 to 4,817 s each on 16 vCPUs (AMD EPYC, Intel Xeon).", "HSE06 single point, 4 runs (159 atoms): 655 to 1,001 s each on 16 vCPUs (Intel Xeon)."]}